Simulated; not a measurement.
{"material": "MoSiGeN₄ (N–Ge–N–Mo–N–Si–N from the bottom) on MoSiGeN₄ (N–Si–N–Mo–N–Ge–N from the bottom), parallel", "series": ["One layer on MoSiGeN₄ (N–Si–N–Mo–N–Ge–N from the bottom), parallel, on a common lattice: the upper layer changes", "MoSiGeN₄ (N–Ge–N–Mo–N–Si–N from the bottom) on one layer, parallel, on a common lattice: the lower layer changes", "Bilayers of one compound, of MoSi₂N₄'s type, in which one layer is the mirror image of the other: the compound changes"], "method": "Plane-wave PAW DFT in VASP, with static nuclei and a dipole correction, for a free-standing stack. It's relaxed in r²SCAN+rVV10 at 550 eV and 15×15 k-points, and again in each of rev-vdW-DF2, optB86b-vdW and LDA, on that method's own lattice. The lattice is the lone layer's. HSE06-D3(BJ) gives single points on the r²SCAN+rVV10 structures, at 450 eV and 6×6 k-points. Levels are generalised Kohn–Sham ones, on the mesh and the lines of symmetry, or for HSE06 on its mesh and at the main method's edges and valleys. Spin–orbit coupling is left out unless it's named, and starts with spin were tried in r²SCAN+rVV10. Each layer's type of structure is assumed, and it may never have been made in that form. The whole upper layer is shifted along the cell's long diagonal, and at each shift only its mean place in the plane is held. Each stacking keeps its symmetry, which in the hollows is threefold. Barriers and stresses are read from a Fourier series through those energies and slopes. Real bilayers switch by moving their walls, so the barrier gives no coercive field. The FFT grids are set by hand, so that compared runs share them, and VASP warns wherever one is under its accurate size.", "definitions": "In the eclipsed stacking the facing anions lie over each other, and the hollow ones are a third and two thirds of the cell's long diagonal from it. A stacking's letters are its planes' sites from the bottom, with capitals for the anions and a space between layers. Two layers are parallel if the sites run the same way from the first plane of each to its second. The binding energy is against the layers alone on the same lattice, per area of one interface, and a spacing is between the facing planes of atoms. The potential's step is the electrostatic potential in the vacuum above less that below, and so is positive where the dipole points up. An electron's vacuum level is that much higher below than above. The polarisation is the dipole per area, which is ε₀ times the step. The moved electrons are those that cross the middle of a gap as the layers are put together.", "known_errors": ["Against measurements, r²SCAN+rVV10's mean absolute error, as a share of their mean, is 16% for the steps of BN's and four dichalcogenides' parallel stacks of 2 to 6 layers (chiefly Wang et al., arXiv:2108.07659, and Cao et al., arXiv:2407.20303; 14 values, mostly too low; 18% in changes between like cases, with 13 of 16 the right way; mark met); 2.8% for a BN bilayer's steps up to 1.7 GPa (arXiv:2609.30491; 5 values, mostly too high; 13% in changes between like cases, with 10 of 10 the right way; mark met); 6% for the splittings at K between the layers of WSe₂ (2 values; 36% in changes between like cases, with 1 of 1 the right way; mark met); 7% for bilayers' shear modes (10 values, mostly too low; 29% in changes between like cases, with 4 of 4 the right way; mark met); 6% for their breathing modes (7 values, mostly too low; 48% in changes between like cases, with 5 of 5 the right way; mark met); 51% for a shear wall's width in WS₂ (Weston et al., arXiv:1911.12664, who don't define it; 1 value, too high; mark missed); 0.3% for hexagonal layers' lattice constants, against their bulk crystals' (11 values, mostly too high; 2.2% in changes between like cases, with 53 of 53 the right way; mark met); 1.6% for the distances between layers' middles, against their bulk crystals' (13 values, mostly too high; 3.4% in changes between like cases, with 67 of 67 the right way; mark met). The marks are our own, and were set beforehand.", "Barriers and binding energies weren't checked against measurements. In an early sample of these bilayers, the bridge's energy differs from the RPA's by 6% (40 cases, and 30% at worst) in r²SCAN+rVV10, and by 77% (40 cases, mostly above, and 124% at worst) in HSE06-D3(BJ). Neither the RPA nor HSE06-D3(BJ) has its own spacings, on which that energy depends steeply.", "The LDA has no long-range dispersion. Its binding energies in an early sample of bilayers differ from r²SCAN+rVV10's by 34% (144 cases, mostly below, and 50% at worst).", "In an early sample, Quantum ESPRESSO differs from VASP by 7% (47 cases, mostly below, and at worst −9.9 against +1.9 mV) in the step, and 11% (56 cases, mostly below, and 18% at worst) in the bridge's energy. Each such percentage is the sum of the differences' sizes over the sum of the values'. A later case can differ by more than the sample's worst.", "A Janus layer's own step differs between the codes through Quantum ESPRESSO's potentials, which were made for PBE. In one MoSSe layer its step is 11% under VASP's with PseudoDojo's and 5% over with SG15's, while harder potentials move VASP's by under 2%.", "Band edges and gaps weren't checked against measurements. These methods' gaps, HSE06's included, are usually under a free layer's quasiparticle gap."], "layers_from_the_bottom": [{"layer": "MoSiGeN₄ (N–Si–N–Mo–N–Ge–N from the bottom)", "structure": "of MoSi₂N₄'s type", "r²SCAN+rVV10": {"own_lattice_constant_A": 2.942, "strain_percent": 0.0, "size_of_its_own_step_V": 0.527}}, {"layer": "MoSiGeN₄ (N–Ge–N–Mo–N–Si–N from the bottom)", "structure": "of MoSi₂N₄'s type", "r²SCAN+rVV10": {"own_lattice_constant_A": 2.942, "strain_percent": 0.0, "size_of_its_own_step_V": 0.527}}], "symmetry": "The two hollow stackings are each other's mirror images, with the same energy and opposite dipoles. So only the first is listed, and the bridge and the eclipsed stacking have no vertical dipole.", "lattice_constant_A": {"r²SCAN+rVV10": 2.942, "rev-vdW-DF2": 2.955, "optB86b-vdW": 2.953, "LDA": 2.927}, "binding_energy_in_the_lower_hollow_meV_per_A2": {"r²SCAN+rVV10": 27.01, "LDA": 9.43}, "stackings": {"first hollow": {"sites": "AbBcBbA BcCaCcB", "spacing_A": {"r²SCAN+rVV10": 2.852, "rev-vdW-DF2": 2.89, "optB86b-vdW": 2.872, "LDA": 2.857}, "potential's_step_mV": {"r²SCAN+rVV10": 89.7, "rev-vdW-DF2": 80.4, "optB86b-vdW": 83.6, "LDA": 89.9, "HSE06-D3(BJ)": 90.1}, "upward_force_left_on_the_upper_layer_eV_per_A_per_cell": {"HSE06-D3(BJ)": -0.048}, "electrons_moved_up_1e12_per_cm2": {"r²SCAN+rVV10": [-1.58]}, "rise_of_the_mean_potential_at_the_atoms_between_the_layers_mV": {"r²SCAN+rVV10": 88.1, "rev-vdW-DF2": 79.6, "rev-vdW-DF2 with spin–orbit coupling": 79.5, "optB86b-vdW": 82.4, "LDA": 88.3, "HSE06": 88.6}, "shear_mode_of_rigid_layers_per_cm": {"r²SCAN+rVV10": 18.2, "rev-vdW-DF2": 16.3, "optB86b-vdW": 16.7, "LDA": 16.5}, "breathing_mode_of_rigid_layers_per_cm": {"r²SCAN+rVV10": 31.9, "rev-vdW-DF2": 29.1, "optB86b-vdW": 29.8, "LDA": 26.7}, "gap_eV": {"r²SCAN+rVV10": 1.309, "rev-vdW-DF2": 1.19, "rev-vdW-DF2 with spin–orbit coupling": 1.186, "optB86b-vdW": 1.193, "LDA": 1.172, "HSE06": 1.728}, "valence_and_conduction_edges_against_the_vacuum_above_eV": {"r²SCAN+rVV10": [-5.116, -3.806], "rev-vdW-DF2": [-5.25, -4.06], "rev-vdW-DF2 with spin–orbit coupling": [-5.251, -4.065], "optB86b-vdW": [-5.207, -4.014], "LDA": [-5.208, -4.037], "HSE06": [-5.493, -3.764]}, "their_places": {"r²SCAN+rVV10": ["Γ, with 69% and 31% on the layers from the bottom", "K, with 0% and 100% on the layers from the bottom"], "rev-vdW-DF2 with spin–orbit coupling": ["Γ, with 67% and 33% on the layers from the bottom", "K, with 0% and 100% on the layers from the bottom"], "HSE06": ["Γ, with 71% and 29% on the layers from the bottom", "K, with 0% and 100% on the layers from the bottom"]}}, "bridge": {"sites": "midway between the hollows", "energy_over_the_first_hollow_meV_per_cell": {"r²SCAN+rVV10": 15.27, "LDA": 11.6, "HSE06-D3(BJ)": 18.69}, "spacing_A": {"r²SCAN+rVV10": 2.942, "LDA": 2.974}, "upward_force_left_on_the_upper_layer_eV_per_A_per_cell": {"HSE06-D3(BJ)": -0.049}}, "eclipsed": {"sites": "AbBcBbA AbBcBbA", "energy_over_the_first_hollow_meV_per_cell": {"r²SCAN+rVV10": 73.9, "rev-vdW-DF2": 57.43, "optB86b-vdW": 61.49, "LDA": 46.39, "HSE06-D3(BJ)": 93.96}, "spacing_A": {"r²SCAN+rVV10": 3.387, "rev-vdW-DF2": 3.408, "optB86b-vdW": 3.386, "LDA": 3.538}, "upward_force_left_on_the_upper_layer_eV_per_A_per_cell": {"HSE06-D3(BJ)": -0.055}}}, "sliding_between_the_hollows": {"change_in_the_step_from_the_first_to_the_second_mV": {"r²SCAN+rVV10": -179.4, "rev-vdW-DF2": -160.7, "optB86b-vdW": -167.1, "LDA": -179.9, "HSE06-D3(BJ)": -180.2}, "half_the_change_in_polarisation_pC_per_m": {"r²SCAN+rVV10": 0.794, "rev-vdW-DF2": 0.712, "optB86b-vdW": 0.74, "LDA": 0.796, "HSE06-D3(BJ)": 0.798}, "methods_agree_on_that_change's_sign": "yes", "barrier_from_the_lower_hollow_meV_per_cell": {"r²SCAN+rVV10": 15.27, "LDA": 11.6}, "barrier_from_the_lower_hollow_meV_per_A2": {"r²SCAN+rVV10": 2.037, "LDA": 1.563}, "largest_shear_stress_out_of_the_lower_hollow_MPa": {"r²SCAN+rVV10": 611.0, "rev-vdW-DF2": 468.0, "optB86b-vdW": 498.0, "LDA": 469.0}}, "lone_wall_between_opposite_domains": {"model": "These are worked out from each method's sliding curve and the layer's stiffness, by the continuum Frenkel–Kontorova model of two flat sheets that share the strain, and not from a cell with a wall in it. A shear wall runs along the slip, and a tensile one across it. The width is the slip over its steepest gradient.", "layer's_C11_and_C12_N_per_m": {"r²SCAN+rVV10": [524.8, 157.8], "rev-vdW-DF2": [487.8, 145.2], "optB86b-vdW": [489.2, 146.4], "LDA": [512.5, 159.6]}, "shear_wall's_energy_eV_per_nm": {"r²SCAN+rVV10": 1.723, "rev-vdW-DF2": 1.469, "optB86b-vdW": 1.514, "LDA": 1.472}, "shear_wall's_width_nm": {"r²SCAN+rVV10": 6.37, "rev-vdW-DF2": 7.0, "optB86b-vdW": 6.79, "LDA": 7.09}, "tensile_wall's_energy_eV_per_nm": {"r²SCAN+rVV10": 2.914, "rev-vdW-DF2": 2.479, "optB86b-vdW": 2.557, "LDA": 2.509}, "tensile_wall's_width_nm": {"r²SCAN+rVV10": 10.77, "rev-vdW-DF2": 11.81, "optB86b-vdW": 11.47, "LDA": 12.09}}, "r²SCAN+rVV10_along_the_long_diagonal": {"shift_from_the_eclipsed_stacking_A": [0.0, 0.849, 1.699, 2.123, 2.548], "energy_meV_per_cell": [73.9, 44.56, 0.0, 8.57, 15.27], "spacing_A": [3.387, 3.126, 2.852, 2.889, 2.942], "potential's_step_mV": [0.0, 18.0, 89.7, 61.2, 0.0]}, "r²SCAN+rVV10_structure_in_the_first_hollow": {"cell_A": [[2.548, -1.4711, 0.0], [2.548, 1.4711, 0.0], [0.0, 0.0, 32.0]], "fractional_positions": {"N": "0.0000 0.0000 0.2320; 0.3333 0.3333 0.3012; 0.3333 0.3333 0.3781; 0.0000 0.0000 0.4554; 0.3333 0.3333 0.5446; 0.6667 0.6667 0.6219; 0.6667 0.6667 0.6988; 0.3333 0.3333 0.7680", "Si": "0.3333 0.3333 0.2469; 0.6667 0.6667 0.7531", "Mo": "0.6667 0.6667 0.3397; 0.0000 0.0000 0.6603", "Ge": "0.3333 0.3333 0.4359; 0.6667 0.6667 0.5641"}}, "run_times": ["r²SCAN+rVV10 relaxation in VASP, 8 runs (7 to 14 atoms): 151 to 2,524 s each on 16 vCPUs (AMD EPYC, Intel Xeon).", "r²SCAN+rVV10 relaxation in VASP, 5 runs (14 atoms): 328 to 1,835 s each on 32 vCPUs (AMD EPYC).", "r²SCAN+rVV10 single point and bands in VASP (14 atoms): 306 s on 32 vCPUs (AMD EPYC).", "r²SCAN+rVV10 single points in VASP (14 atoms): 1,381 s on 16 vCPUs (AMD EPYC).", "rev-vdW-DF2 relaxation in VASP, 2 runs (7 atoms): 205 to 372 s each on 8 vCPUs (AMD EPYC).", "rev-vdW-DF2 relaxation in VASP, 7 runs (7 to 14 atoms): 290 to 847 s each on 16 vCPUs (AMD EPYC, Intel Xeon).", "rev-vdW-DF2 single point and bands in VASP (14 atoms): 129 s on 32 vCPUs (AMD EPYC).", "rev-vdW-DF2 single point and bands with spin–orbit coupling in VASP (14 atoms): 1,263 s on 32 vCPUs (AMD EPYC).", "rev-vdW-DF2 single points in VASP (14 atoms): 805 s on 16 vCPUs (AMD EPYC).", "optB86b-vdW relaxation in VASP, 2 runs (7 atoms): 205 to 383 s each on 8 vCPUs (AMD EPYC).", "optB86b-vdW relaxation in VASP, 7 runs (7 to 14 atoms): 360 to 1,108 s each on 16 vCPUs (AMD EPYC, Intel Xeon).", "optB86b-vdW single point and bands in VASP (14 atoms): 218 s on 32 vCPUs (AMD EPYC).", "optB86b-vdW single points in VASP (14 atoms): 681 s on 16 vCPUs (AMD EPYC).", "LDA relaxation in VASP, 2 runs (7 atoms): 58 to 186 s each on 8 vCPUs (Intel Xeon).", "LDA relaxation in VASP, 7 runs (7 to 14 atoms): 248 to 1,652 s each on 16 vCPUs (AMD EPYC, Intel Xeon).", "LDA single point and bands in VASP (14 atoms): 155 s on 32 vCPUs (AMD EPYC).", "LDA single points in VASP (14 atoms): 808 s on 16 vCPUs (AMD EPYC).", "HSE06-D3(BJ) single point in VASP, 3 runs (14 atoms): 851 to 1,668 s each on 32 vCPUs (AMD EPYC, Intel Xeon).", "r²SCAN+rVV10 single points with spin in VASP (14 atoms): 1,383 s on 16 vCPUs (AMD EPYC).", "r²SCAN+rVV10 single points of the layers, together and alone, in VASP (14 atoms): 644 s on 16 vCPUs (AMD EPYC)."]}